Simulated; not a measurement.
{"material": "A free film of monoclinic (P2₁/c) ZrO2 with (001) faces, 6 layers of cations thick, at its crystal's own lattice, with 1 × (HCl taken up) on each face of the cell", "series": ["A free film of monoclinic (P2₁/c) ZrO2 with (001) faces, 6 layers of cations thick, at its crystal's own lattice, with both faces ended alike. What changes is the ending.", "A free film of a compound in the phase monoclinic (P2₁/c) with (001) faces, 6 layers of cations thick, at its crystal's own lattice, with 1 × (HCl taken up) on each face of the cell. What changes is the compound.", "A free film of monoclinic (P2₁/c) ZrO2 with (001) faces, 6 layers of cations thick, at its crystal's own lattice, with n × (HCl taken up) on each face of the cell. What changes is the number n.", "A free film of ZrO2 with faces that come from the fluorite cube's {100}, 6 layers of cations thick, at its crystal's own lattice, with 1 × (HCl taken up) on each face of the cell. What changes is the phase and its face."], "method": "Plane-wave PAW DFT in VASP 6.6.1, with static nuclei and a 600 eV cutoff, on a neutral periodic film of Zr12O24Cl2H2 with 14 Å of vacuum and a dipole correction. It was cut from the crystal's r²SCAN+rVV10 structure (indexed on a cell of 5.130, 5.234 and 5.291 Å at 90.0°, 99.1° and 90.0°), with a face of 5.130 × 5.234 Å at 90.0°. Energies are on a 2×2 k-mesh that is shifted off Γ. Levels are on a 2×2 one with Γ, which can miss a band's edge, and so are HSE06's energies, as differences from r²SCAN+rVV10's. One-shot HSE06 is HSE06's energy and levels on r²SCAN+rVV10's orbitals, without self-consistency. There is no vibrational energy, substrate or electrode. The learned potential PET-MAD, with an electrostatic term of ours, relaxed 423 arrangements of a face on 1 cut of the crystal, with the inside held, and then 48 whole films. With its steps, r²SCAN+rVV10 relaxed 3 structures, and this is the lowest that keeps the phase. The others ended +0.04 and +0.05 eV from it. No larger cell was searched, and no other phase unless the film fell into it. Every atom was free, with no symmetry. The other functionals' values are single points on that structure and on its crystal's. By our own marks, a film keeps its phase if at most a twentieth of its middle layers' bonds break, as few are new, and as vectors they lie within 0.42 Å of the crystal's on average. A bond that moves by over 1.2 Å counts as broken.", "known_errors": ["We have no measured energy for this sort of ending.", "The crystals' ionisation energies in HSE06, one-shot or self-consistent, against 9 from photoemission on oxides and GaN: 7% off on average (our mark is 10%), and 3 are too large in size; the changes between them are 71% off (mark 50%), and 24 of 27 go the right way. This missed our marks.", "A search with twice the effort, from another seed, found a lower form, by over 0.02 J/m², in 3 of 34 films with an ending or moved ions that keep their phase. The largest gain was 0.09 J/m², or 8% of their mean surface energy.", "The records give the forms so found, but a film with no such start may have missed as much.", "With hydrogen on the faces, the levels depend on which of several nearly tied arrangements is lowest. In 33 of our first 94 watered films with several forms, those within 0.1 eV of each other differed by over 0.5 eV in the vacuum's step, and by up to 1.9 eV, or 30% of an ionisation energy.", "In PBEsol, Quantum ESPRESSO's energies for each area differ from VASP's by 1.1% on average, in 82 of our bare films.", "On average over the 319 of our bare ZrO2 films that had both, one-shot HSE06 differs from self-consistent HSE06 by 0.2% in the energy for each area, +0.05 eV (+0.6%) in the ionisation energy and +0.12 eV (+2.4%) in the gap."], "thickness_at_the_crystal's_density_nm": 1.57, "r²SCAN+rVV10_phase": "Of the 42 bonds that its middle has as cut, it has broken 0, and it has made 0 new. As vectors they lie 0.03 Å from the crystal's. The coordination there is 6.7. So it keeps its phase.", "energies": {"about": "The film's energy over that of its crystal and the gases, for the area of its two faces, so it's their mean. The cell takes up 2 HCl, as free molecules at 0 K.", "surface_energy_J_per_m2": {"r²SCAN+rVV10": 0.546, "r²SCAN": 0.435, "PBEsol": 0.427, "LDA": 0.447, "one-shot HSE06": 0.398, "HSE06": 0.398, "spread_as_percent_of_the_main_value": 27}, "the_compound's_usual_phase": "monoclinic (P2₁/c)", "the_film's_energy_over_that_phase's_crystal_and_the_gases_meV_per_cation": {"r²SCAN+rVV10": 152.4, "r²SCAN": 121.5, "PBEsol": 119.2, "LDA": 124.8, "one-shot HSE06": 111.0, "HSE06": 111.2}, "coverage": "3.72 × (HCl taken up) per nm²", "energy_of_the_change_from_the_bare_film_eV": {"for": "each (HCl taken up)", "r²SCAN+rVV10": -2.144, "r²SCAN": -1.918, "PBEsol": -1.877, "LDA": -2.333, "one-shot HSE06": -1.807, "HSE06": -1.806, "methods_agree_on_the_sign": "yes"}}, "r²SCAN+rVV10_stress": {"about": "The film's stress beyond its crystal's, as the mean of its two faces. It's positive where a face would shrink, and x is along the cell's first axis.", "surface_stress_N_per_m": {"xx": 0.91, "yy": -1.83, "xy": 1.65}}, "levels_eV": {"the_top's_vacuum_over_the_bottom's": {"r²SCAN+rVV10": -0.04, "r²SCAN": -0.04, "PBEsol": -0.04, "LDA": -0.03, "HSE06": -0.04}, "about_the_edges": "Against the vacuum beside each face. The film's own edges are its last filled and first empty levels, wherever in the film they lie. The crystal's edges are those of the bulk, placed by the mean potential at the middle layers' cations, so they leave out surface states and confinement.", "the_film's_own_edges": {"r²SCAN+rVV10": {"top": {"ionisation_energy": 7.31, "electron_affinity": 3.4}, "bottom": {"ionisation_energy": 7.34, "electron_affinity": 3.44}, "gap": 3.9}, "one-shot HSE06": {"top": {"ionisation_energy": 8.03, "electron_affinity": 2.96}, "bottom": {"ionisation_energy": 8.07, "electron_affinity": 2.99}, "gap": 5.07}, "HSE06": {"top": {"ionisation_energy": 7.99, "electron_affinity": 3.03}, "bottom": {"ionisation_energy": 8.02, "electron_affinity": 3.07}, "gap": 4.95}}, "the_crystal's_edges": {"r²SCAN+rVV10": {"top": {"ionisation_energy": 7.62, "electron_affinity": 3.48}, "bottom": {"ionisation_energy": 7.66, "electron_affinity": 3.51}, "gap": 4.14}, "one-shot HSE06": {"top": {"ionisation_energy": 8.35, "electron_affinity": 3.04}, "bottom": {"ionisation_energy": 8.39, "electron_affinity": 3.07}, "gap": 5.31}, "HSE06": {"top": {"ionisation_energy": 8.34, "electron_affinity": 3.11}, "bottom": {"ionisation_energy": 8.38, "electron_affinity": 3.15}, "gap": 5.22}}, "change_in_the_crystal's_ionisation_energy_from_the_bare_film_as_the_faces'_mean": {"r²SCAN+rVV10": 0.02, "one-shot HSE06": 0.02, "HSE06": 0.03, "methods_agree_on_the_sign": "too close to tell"}}, "r²SCAN+rVV10_structure": {"about": "Coordinations are Hoppe's effective ones, with their weighted bond lengths. An anion's charge is Bader's, with its hydrogens'. A face's anions are those down to 1.2 Å under its outer layer of cations.", "space_group_within_0.05_A": "P-1", "its_cut_leaves_two_like_faces": true, "the_crystal": {"coordination": 6.7, "bond_A": 2.143, "bader_charge_e": 2.67, "anions": ["4 O on 3 cations at 2.10 Å, -1.31 e", "4 O on 4 cations at 2.21 Å, -1.36 e"]}, "layers_of_cations_from_the_top": {"coordination": [5.5, 6.7, 6.7, 6.7, 6.7, 5.5], "bond_A": [2.121, 2.142, 2.142, 2.143, 2.142, 2.12], "bader_charge_e": [2.63, 2.67, 2.67, 2.67, 2.67, 2.63]}, "spacings_between_them_A": [2.573, 2.601, 2.6, 2.603, 2.574], "their_changes_from_the_crystal's_percent": [-1.5, -0.4, -0.5, -0.3, -1.5], "each_face's_anions_and_any_foreign_ones_inside": {"top": ["1 Cl on 1 cation at 2.50 Å, -0.70 e", "1 O on 2 cations at 1.98 Å, -1.25 e", "1 O on 3 cations at 2.08 Å, -1.30 e", "1 O on 4 cations at 2.21 Å, -1.36 e", "1 OH on 2 cations at 2.15 Å, -0.68 e"], "bottom": ["1 Cl on 1 cation at 2.49 Å, -0.70 e", "1 O on 2 cations at 1.98 Å, -1.25 e", "1 O on 3 cations at 2.08 Å, -1.30 e", "1 O on 4 cations at 2.21 Å, -1.36 e", "1 OH on 2 cations at 2.15 Å, -0.68 e"]}, "cell_A": [[5.13, 0.0, 0.0], [0.0, 5.234, 0.0], [0.0, 0.0, 31.4]], "fractional_positions": {"Cl": "0.5025 0.2089 0.7764; 0.6958 0.7944 0.2236", "H": "0.3596 0.7005 0.7731; 0.8365 0.3061 0.2275", "O": "0.3607 0.7107 0.7425; 0.9841 0.1396 0.7170; 0.8468 0.6522 0.6938; 0.4955 0.2452 0.6713; 0.4027 0.7634 0.6621; 0.0543 0.3571 0.6366; 0.9171 0.8522 0.6113; 0.5713 0.2578 0.5869; 0.4742 0.7405 0.5797; 0.1279 0.1479 0.5549; 0.9971 0.6494 0.5285; 0.6501 0.2403 0.5037; 0.5527 0.7571 0.4970; 0.2057 0.3481 0.4723; 0.0749 0.8497 0.4458; 0.7286 0.2573 0.4209; 0.6316 0.7401 0.4137; 0.2855 0.1460 0.3894; 0.1483 0.6411 0.3641; 0.8000 0.2348 0.3385; 0.7067 0.7532 0.3293; 0.3555 0.3460 0.3069; 0.2170 0.8597 0.2837; 0.8388 0.2918 0.2580", "Zr": "0.6386 0.9651 0.7118; 0.1751 0.4477 0.7012; 0.6997 0.5430 0.6309; 0.2642 0.0399 0.6183; 0.7795 0.9588 0.5482; 0.3439 0.4578 0.5353; 0.8590 0.5398 0.4654; 0.4233 0.0387 0.4525; 0.9385 0.9583 0.3823; 0.5031 0.4551 0.3698; 0.0277 0.5507 0.2995; 0.5636 0.0335 0.2886"}}, "run_times": ["a crystal's r²SCAN+rVV10 relaxation in VASP, with steps from PET-MAD (12 atoms): 274 s on 16 vCPUs (AMD EPYC).", "a search of the faces with the learned potential PET-MAD, 5 runs (36 to 40 atoms): 185 to 256 s each on 16 vCPUs (AMD EPYC).", "a film's r²SCAN+rVV10 relaxation in VASP, with steps from PET-MAD, 4 runs (36 to 40 atoms): 556 to 1,539 s each on 16 vCPUs (AMD EPYC, Intel Xeon).", "relaxations with the learned potential PET-MAD, 2 runs (36 to 40 atoms): 27 to 32 s each on 8 vCPUs (AMD EPYC, Intel Xeon).", "a film's single points in VASP, in r²SCAN+rVV10, r²SCAN, PBEsol and the LDA, with Bader's charges by critic2, 2 runs (36 to 40 atoms): 471 to 681 s each on 16 vCPUs (AMD EPYC).", "a film's one-shot HSE06 single point in VASP, after one in r²SCAN+rVV10, 2 runs (36 to 40 atoms): 351 to 558 s each on 16 vCPUs (AMD EPYC).", "a film's HSE06 single point in VASP, after one in r²SCAN+rVV10, 2 runs (36 to 40 atoms): 2,932 to 3,644 s each on 32 vCPUs (AMD EPYC).", "a crystal's single points in VASP, in r²SCAN+rVV10, r²SCAN, PBEsol and the LDA, with Bader's charges by critic2 (12 atoms): 157 s on 8 vCPUs (Intel Xeon).", "a crystal's one-shot HSE06 single point in VASP, after one in r²SCAN+rVV10, 2 runs (12 atoms): 108 to 197 s each on 8 vCPUs (AMD EPYC, Intel Xeon).", "a crystal's HSE06 single point in VASP, after one in r²SCAN+rVV10 (12 atoms): 645 s on 16 vCPUs (Intel Xeon).", "a crystal's single points in VASP, in r²SCAN+rVV10, r²SCAN, PBEsol and the LDA, with Bader's charges by critic2 (12 atoms): 179 s on 16 vCPUs (AMD EPYC).", "a crystal's HSE06 single point in VASP, after one in r²SCAN+rVV10 (12 atoms): 1,148 s on 32 vCPUs (AMD EPYC).", "a molecule's r²SCAN+rVV10 relaxation in VASP, and its single points in the other functionals (2 atoms): 239 s on 16 vCPUs (AMD EPYC)."]}